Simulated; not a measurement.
{"formula": "Pt2Al0.75In2.25", "space_group": "P-3m1", "property": "random alloy", "of": {"alloy": "Pt2(Al1-xInx)3", "x": 0.75}, "method": {"name": "r²SCAN on a special quasirandom cell of 60 atoms, at 0 K and without the entropy of mixing", "program": "The DFT code, and icet 4.0 for the arrangement", "known_error": "We have no test on such alloys, and in our tests on eight alloys of two metals, the mixing energy missed the measured or fitted one by 17 meV per atom on average, and by 48 in Cu–Au."}, "notes": ["Neither end member was found to have moments, and the cell was calculated without spin.", "Al is spread evenly over 2 kinds of site, though real atoms may prefer one.", "The formation energy is relative to fcc Pt, tetragonal In and fcc Al.", "Our list of phases has no other structure of this formula, so none was compared."], "values": {"mixing_energy_meV_per_atom": 34.1, "interaction_parameter_eV_per_shared_site": 0.303, "formation_energy_eV_per_atom": -0.687, "density_g_per_cm3": 11.59, "volume_Å3_per_atom": 19.16, "volume_above_vegards_law_percent": 0.8}, "structure": {"cell": {"a": 4.49, "c": 5.486}, "sites": [["Pt", "2d", "1/3", "2/3", 0.1646], [{"Al": 0.25, "In": 0.75}, "1a", 0, 0, 0], [{"Al": 0.25, "In": 0.75}, "2d", "1/3", "2/3", 0.6498]], "relaxed_in": "r²SCAN", "starting_structure": "one between the relaxed Pt2Al3 and Pt2In3, both begun in the structure of Pt2Al3, which is a calculated one from the Materials Project"}, "ground_state": {"method": "r²SCAN", "program": "dft", "energy_above_hull_meV_per_atom": 73}, "notes_on_the_results": {"notes": ["Among measured and predicted phases the hull is of PtIn2 (Fm-3m), PtAl (P2_13) and PtIn (P6_3/mmc), and lies 39 meV per atom below the end members in this structure, from which the mixing energy is taken.", "The mixing energy takes the end members on the cell's own k-points, and would be 34.8 meV per atom with them on their usual meshes. In our tests on small cells of metals, the k-points left errors of up to 4 meV per atom in the mixing energy.", "The structure is the supercell's average, in Pt2Al3's symmetry, and the atoms lie up to 0.27 Å from its sites. A learned potential took the relaxation's first steps, and DFT finished it."]}, "run_times": {"this_property": ["r²SCAN single point, 10 runs (5 atoms): from 2 s (525 k-points, light settings) to 21 s (448 k-points, spin-polarised, light settings) on 4 vCPUs (AMD EPYC), summing to 81 s.", "r²SCAN single point, 3 runs: from 8 s (5 atoms, 1,080 k-points) to 7.8 min (60 atoms, 90 k-points) on 16 vCPUs (AMD EPYC), summing to 8.2 min.", "r²SCAN relaxation, 2 runs (5 atoms): 8 s (525 k-points, 4 steps) and 24 s (448 k-points, 5 steps) on 4 vCPUs (AMD EPYC).", "r²SCAN relaxation, 2 runs: 7 s (5 atoms, 1,152 k-points, 3 steps) and 22 min (60 atoms, 48 k-points, 5 steps) on 16 vCPUs (AMD EPYC).", "r²SCAN single point with band energies, 2 runs (5 atoms): 11 s (800 k-points, bands at 330 k-points) and 15 s (525 k-points, bands at 231 k-points) on 4 vCPUs (AMD EPYC).", "r²SCAN single point with density of states (5 atoms, 288 k-points, 2,304-point k-mesh for the density of states): 7 s on 4 vCPUs (AMD EPYC).", "r²SCAN+SOC single point with density of states (5 atoms, 288 k-points, 2,304-point k-mesh for the density of states): 13 s on 16 vCPUs (AMD EPYC).", "The learned potential PET-MAD, first guess at the structure, which DFT may not use (5 atoms): 12 s on 4 vCPUs (AMD EPYC).", "The learned potential PET-MAD, relaxations of the shaken end members, with the choice of their supercell (60 atoms): 24 s on 4 vCPUs (AMD EPYC).", "icet and the learned potential PET-MAD, search for a special quasirandom structure, and its relaxation to start DFT from (60 atoms): 29 s on 4 vCPUs (AMD EPYC).", "Together these used 8.3 vCPU-hours.", "Of these, the runs added for a random alloy's supercell (methods run: r²SCAN, a learned potential) used 8.2 vCPU-hours.", "A calculation may also rest on runs that weren't added for it.", "Its runs, timed or not, include those on its pure end members."]}}